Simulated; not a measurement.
{"formula": "Sr2Pd3Sb2", "space_group": "C2/m", "property": "orbital make-up of the electronic states", "method": {"name": "r²SCAN, with Löwdin's projections of the states", "program": "our DFT code", "known_error": "In our tests on 61 crystals, our DFT code and VASP agreed within 0.05 eV on a centre and 1 point on a share nine times in ten, but another choice of orbitals often changes a share by 10 to 60% of itself, and typically moves a centre by 0.1 eV, or by 0.3 for an early metal's d and 0.7 for a metal's p."}, "notes": ["Our DFT code projects the states on free atoms' orbitals, made orthogonal by Löwdin's method, and our own script averages over energy, so counts and shares are approximate.", "A shell's centre is the mean energy of the middle 80% of its filled states, over all its element's atoms, and its marks are the means around their 10% and 90% points. Its count includes its share of the bonds, so a formally empty shell has one too.", "Energies are from the Fermi level, and states are counted down to −12 eV, or −17 for Sb 5s and Sb 5p. A shell may have gaps between its marks, so its centre is a mean and needn't be a level. Weight in a distant band can pull a mark far out, and the centre too.", "Densities of states are of both spins, and are converged to about 5%, except beside narrow peaks and in dips. Those at the Fermi level are averaged over about 0.1 eV, so beside a steep edge they take in its tail.", "The rest of the states lies in shells that aren't named, such as most elements' outer s, or in no orbital, as between the atoms. Most metals' empty p shells aren't projected on, so their neighbours' counts and shares take in part of that weight.", "The empty d shell of Sr is projected on for the shares, and not for the counts.", "The d shell of Sr is wide enough to take in part of the neighbours' states, so its weight at the Fermi level can be too high.", "These states are calculated without spin–orbit coupling, which would split Sb 5p."], "structure": {"cell": {"a": 11.479, "b": 4.446, "c": 7.226, "beta": 113.84}, "sites": [["Sr", "4i", 0.3666, 0, 0.2473], ["Pd", "2a", 0, 0, 0], ["Pd", "4i", 0.1349, 0, 0.4262], ["Sb", "4i", 0.3542, 0, 0.7725]], "relaxed_in": "r²SCAN", "starting_structure": "a calculated one from the Alexandria database"}, "values": {"filled_shells": {"Pd 4d": {"electrons_per_atom": 9.5, "centre_eV": -2.95, "lower_mark_eV": -4.5, "upper_mark_eV": -1.7}, "Sb 5s": {"electrons_per_atom": 1.7, "centre_eV": -9.83, "lower_mark_eV": -10.7, "upper_mark_eV": -4.6}, "Sb 5p": {"electrons_per_atom": 3.9, "centre_eV": -3.23, "lower_mark_eV": -5.2, "upper_mark_eV": -0.8}}, "states_at_the_fermi_level_per_eV_per_atom": 0.39, "mean_states_per_eV_per_atom_in_ranges_from_the_fermi_level": {"−1.5 to 0 eV": 0.47, "−0.3 to 0 eV": 0.36, "0 to 0.3 eV": 0.38, "0 to 1.5 eV": 0.44}, "shares_at_the_fermi_level_percent": {"Sr 4d": 31, "Sb 5p": 26, "Pd 4d": 22, "Sb 5s": 3, "the rest": 17}, "states_at_the_fermi_level_per_eV_per_atom_of_its_element": {"Sr 4d": 0.43, "Pd 4d": 0.2, "Sb 5s": 0.04, "Sb 5p": 0.36}}, "ground_state": {"method": "r²SCAN", "program": "our DFT code", "energy_above_hull_meV_per_atom": 121, "magnetic_order": "none"}, "notes_on_the_results": {"notes": ["Within 1.5 eV of the Fermi level the density of states, per eV and atom and averaged over about 0.1 eV, is highest (0.81) at −1.10 eV. Within 1.5 eV of the Fermi level it is lowest (0.25) at −0.55 eV."]}, "run_times": {"this_property": ["Our DFT code, r²SCAN single point with density of states, 2 runs (7 atoms, 486 k-points, 2,560-point k-mesh for the density of states): 20 to 79 s each on 16 vCPUs.", "Of these, the runs added for the analysis of the shells (methods run: r²SCAN) used 21 vCPU-minutes.", "Of these, the runs added for the analysis of the Fermi level (methods run: r²SCAN) used 5.3 vCPU-minutes.", "A calculation may also rest on runs that weren't added for it."]}}